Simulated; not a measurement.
{"formula": "K2GeSeS2", "space_group": "P-1", "property": "Bader charges", "method": {"name": "r²SCAN+rVV10, with Bader's analysis of the density", "program": "our DFT code", "known_error": "In our tests on over 100 crystals, our DFT code's and VASP's mean charges of an element differed by 0.01 e in the median, and by about 0.3 e at most, in perchlorates, where our DFT code's match a calculation with all the electrons."}, "notes": ["Sites are numbered by element in the order of the structure's list, and are given only where an element's atoms differ by 0.05 e or more.", "A Bader charge is not an oxidation state: in a salt it's usually smaller, and in an alloy it also counts how the atoms share the space.", "Our own script averages the atoms' charges, and gives any maximum of the density on a bond between two like atoms of a non-metal or metalloid to those atoms.", "The remaining notes are on the crystal's structure and ground state.", "The gap in r²SCAN+rVV10 is typically 20 to 30% too narrow, by our tests."], "structure": {"cell": {"a": 6.68, "b": 7.276, "c": 8.187, "alpha": 74.66, "beta": 71.65, "gamma": 67.2}, "sites": [["K", "2i", 0.0938, 0.1881, 0.1327], ["K", "2i", 0.3631, 0.5442, 0.301], ["Ge", "2i", 0.365, 0.0553, 0.6854], ["Se", "2i", 0.1549, 0.3838, 0.7194], ["S", "2i", 0.2847, 0.9527, 0.4766], ["S", "2i", 0.3751, 0.8242, 0.914]], "relaxed_in": "r²SCAN+rVV10", "starting_structure": "a calculated one from the Open Quantum Materials Database"}, "values": {"mean_charges_e": {"K": 0.83, "Ge": 1.31, "Se": -0.96, "S": -1.0}, "charges_of_unlike_sites_e": {"S1": -0.94, "S2": -1.06}, "mean_basin_volumes_Å3": {"K": 22.0, "Ge": 14.0, "Se": 43.0, "S": 35.4}}, "ground_state": {"method": "r²SCAN+rVV10", "program": "our DFT code", "energy_above_hull_meV_per_atom": 2, "magnetic_order": "none"}, "run_times": {"this_property": ["Our DFT code, r²SCAN+rVV10 single point with Bader charges (12 atoms, 120 k-points): 34 s on 16 vCPUs (Intel Xeon)."]}}